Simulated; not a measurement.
{"formula": "Sc4Ir3Ag", "space_group": "R-3m", "property": "Mössbauer parameters", "of": {"nucleus": "193Ir"}, "method": {"name": "r²SCAN", "program": "dft", "known_error": "These runs use's own PAW data, which differ from the ground state's."}, "notes": ["Spin–orbit coupling is left out, which can move the gradients at and beside Ir. In our tests it moved some heavy elements' by next to nothing, and Bi's in Bi₂Se₃ by over half."], "caution": "Some of these results are doubtful; see the notes after them.", "values": {"sites": {"Ir1": {"isomer_shift_mm_per_s": 1.23, "quadrupole_splitting_mm_per_s": 0.26, "Vzz_1e21_V_per_m2": 1.69, "asymmetry": 0, "Vzz_axis": "along c (towards a neighbouring Sc)"}, "Ir2": {"isomer_shift_mm_per_s": 1.72, "quadrupole_splitting_mm_per_s": -0.47, "Vzz_1e21_V_per_m2": -3.06, "asymmetry": 0, "Vzz_axis": "along c (towards a neighbouring Sc)"}}, "mean_isomer_shift_mm_per_s": 1.56}, "structure": {"cell": {"a": 4.597, "c": 22.624}, "sites": [["Sc", "6c", 0, 0, 0.1219], ["Sc", "6c", 0, 0, 0.3727], ["Ir", "3a", 0, 0, 0], ["Ir", "6c", 0, 0, 0.25], ["Ag", "3b", 0, 0, 0.5]], "relaxed_in": "r²SCAN", "starting_structure": "a calculated one from the Alexandria database"}, "ground_state": {"method": "r²SCAN", "program": "dft", "energy_above_hull_meV_per_atom": 18, "magnetic_order": "none"}, "notes_on_the_results": {"notes": ["The parameters are for atoms at rest. Velocities are for the γ ray of 73 keV. The splitting has the sign of eQVzz, for the ground level's tabulated quadrupole moment Q of +751 mb (Stone, IAEA, INDC(NDS)-0833, 2021). A site's number counts its element's sites in the structure's order.", "At Ir1, a coarser mesh of k-points changes the quadrupole splitting by 0.02 mm/s.", "By Löwdin's projections in the DFT code, Ir1's d orbitals hold 8.16 electrons, and dxy + dx²−y² − (dxz + dyz)/2 − dz² is +0.02, with z along the axis of Vzz; Ir2's d orbitals hold 8.17 electrons, and dxy + dx²−y² − (dxz + dyz)/2 − dz² is −0.01, with z along the axis of Vzz. These counts move charge from anions to cations, so they compare only between sites with like neighbours, and to about 0.03 electron. A positive imbalance makes Vzz more positive, but uneven p orbitals, which aren't counted, often outweigh it.", "The isomer shift is against Ir metal, from the density at the nucleus by a straight line that is fitted to the measured shifts of 7 sites. So few sites make the known error itself unsure, and five of them are complex ions, which we calculated in salts of our own choice.", "The remaining notes are on the crystal's structure and ground state.", "The crystal lies 18 meV per atom above another structure of this formula, one built by analogy with a form of Sc₄OsIr₃, in space group P4/mmm."]}, "run_times": {"this_property": ["r²SCAN single point with electric field gradients (8 atoms, 2,916 k-points): 2.3 min on 4 vCPUs (Intel Xeon).", "r²SCAN single point with electric field gradients on a coarser k-mesh as a check (8 atoms, 1,372 k-points): 22 s on 4 vCPUs (Intel Xeon).", "r²SCAN single point (8 atoms, 864 k-points): 28 s on 4 vCPUs (Intel Xeon).", "Together these used 13 vCPU-minutes."]}}